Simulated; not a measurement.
{"formula": "NiCr2TiO6", "space_group": "R3", "property": "magnetic ground state among collinear orders", "method": {"name": "r²SCAN+U (U = 2.4 eV on Ni, 1 eV on Cr and 1.4 eV on Ti)", "program": "dft", "known_error": "On oxides and halides with a U in our tests, it told rightly whether a magnet has a net moment or is an antiferromagnet in 158 of 184, missed measured ordered moments by 0.3 μB on average, and gave an order to 10 of 11 that really have none. Its competing phases and elements may have used one too. Put on one zero, their energies agreed within 0.13 meV per atom in nine of ten, but about one magnetic run in fifty ended in another state."}, "notes": ["The moments are spins alone, and a site's is that within a sphere whose radius is about 0.4 of its atom's shortest bond.", "A label such as Cr1 counts that element's sites, in the structure's order.", "In our tests on oxides, the gap in r²SCAN with a U missed measured ones by 0.5 eV on average, and was about as often too wide as too narrow."], "caution": "Some of these results are doubtful; see the notes after them.", "structure": {"cell": {"a": 5.01, "c": 13.675}, "sites": [["Ni", "3a", 0, 0, 0], ["Cr", "3a", 0, 0, 0.2029], ["Cr", "3a", 0, 0, 0.6997], ["Ti", "3a", 0, 0, 0.4987], ["O", "9b", 0.0013, 0.3136, 0.1072], ["O", "9b", 0.0416, 0.6777, 0.2697]], "relaxed_in": "r²SCAN+U (U = 2.4 eV on Ni, 1 eV on Cr and 1.4 eV on Ti)", "starting_structure": "a calculated one from the Alexandria database"}, "values": {"magnetic_order": "ferrimagnetic", "kind_of_order_is_decided_in_this_method": true, "net_moment_μB_per_formula_unit": 4.0, "magnetisation_T": 0.47, "site_moments_μB": {"Ni": -1.65, "Cr1": 2.4, "Cr2": 2.47, "O2": -0.03}, "list_of_orders": [{"order": "the ground state's order (spins opposed in all of the Cr1–Ni pairs at 2.76 Å, all of the Cr2–Ni pairs at 2.93 Å, all of the Cr1–Ni pairs at 3.41 Å, none of the Cr1–Cr2 pairs at 3.66 Å and none at 3.71 Å)", "energy_meV_per_magnetic_atom": -23}, {"order": "spins opposed in none of the Cr1–Ni pairs at 2.76 Å, none of the Cr2–Ni pairs at 2.93 Å, all of the Cr1–Ni pairs at 3.41 Å, all of the Cr1–Cr2 pairs at 3.66 Å and none at 3.71 Å", "energy_meV_per_magnetic_atom": -17.3}, {"order": "spins opposed in none of the Cr1–Ni pairs at 2.76 Å, all of the Cr2–Ni pairs at 2.93 Å, all of the Cr1–Ni pairs at 3.41 Å, none of the Cr1–Cr2 pairs at 3.66 Å and all at 3.71 Å", "energy_meV_per_magnetic_atom": -16.1}, {"order": "parallel spins", "energy_meV_per_magnetic_atom": 0}]}, "ground_state": {"method": "r²SCAN+U", "program": "dft", "energy_above_hull_meV_per_atom": 16}, "notes_on_the_results": {"notes": ["By their coarse meshes of k-points, the list's energies can be several meV off.", "Spins are opposed in all of the Cr1–Ni pairs at 2.77 Å and in all of the Cr2–Ni pairs at 2.93 Å.", "This is the lowest state found from 17 collinear starts. The list's distances and energies, per Ni or Cr atom, are from rougher runs with fewer k-points, on the structure relaxed from parallel spins. With the two compared states relaxed and with the full k-points, this state lies 23 meV per Ni or Cr atom below parallel spins. The list leaves out further states, from −13.3 up."]}}